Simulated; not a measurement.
{"formula": "C12H8O3S", "space_group": "P-1", "property": "band gap under pressure", "method": {"name": "r²SCAN+rVV10, from cells of slightly less and more volume with the shape and atoms relaxed, at 0 K", "program": "dft", "known_error": "In our tests of r²SCAN on nine mostly stiff crystals without moments, the gap's dE/d ln V was on average 1.0 eV from the measured one and its dE/dP 7 meV per GPa, though a soft crystal's error per GPa can be many times that."}, "notes": ["The remaining notes are on the crystal's structure and ground state.", "In a crystal of molecules, the gap in r²SCAN+rVV10 was typically 35 to 45% narrower than by G₀W₀ in our tests."], "caution": "Some of these results are doubtful; see the notes after them.", "values": {"gap_slope_with_pressure_meV_per_GPa": null, "gap_slope_with_log_volume_eV": null, "least_direct_gap_slope_with_log_volume_eV": null, "hydrostatic_bulk_modulus_GPa": null}, "structure": {"cell": {"a": 7.065, "b": 7.848, "c": 8.849, "alpha": 102.29, "beta": 97.36, "gamma": 94.03}, "sites": [["C", "2i", 0.1357, 0.3817, 0.2417], ["C", "2i", 0.1434, 0.2332, 0.305], ["C", "2i", 0.1758, 0.3731, 0.0917], ["C", "2i", 0.1912, 0.0779, 0.2187], ["C", "2i", 0.2241, 0.2164, 0.0034], ["C", "2i", 0.2331, 0.0692, 0.0677], ["C", "2i", 0.299, 0.9931, 0.7459], ["C", "2i", 0.3055, 0.8735, 0.8417], ["C", "2i", 0.3176, 0.9377, 0.5881], ["C", "2i", 0.3359, 0.7005, 0.7812], ["C", "2i", 0.3444, 0.7652, 0.5272], ["C", "2i", 0.3543, 0.647, 0.6252], ["H", "2i", 0.0938, 0.5021, 0.3077], ["H", "2i", 0.1083, 0.2389, 0.4218], ["H", "2i", 0.1714, 0.4878, 0.0418], ["H", "2i", 0.1936, 0.9592, 0.2627], ["H", "2i", 0.3124, 0.0327, 0.5155], ["H", "2i", 0.3448, 0.6104, 0.8584], ["H", "2i", 0.3604, 0.7234, 0.4049], ["H", "2i", 0.3755, 0.5112, 0.58], ["O", "2i", 0.1114, 0.2642, 0.7231], ["O", "2i", 0.2812, 0.9108, 0.9949], ["O", "2i", 0.4558, 0.3171, 0.8233], ["S", "2i", 0.2746, 0.2145, 0.815]], "relaxed_in": "r²SCAN+rVV10", "starting_structure": "a measured one from the Crystallography Open Database"}, "ground_state": {"method": "r²SCAN+rVV10", "program": "dft", "energy_above_hull_meV_per_atom": 269, "band_gap_eV": 3.33, "magnetic_order": "none"}, "notes_on_the_results": {"notes": ["Under pressure the cell has a strain that costs next to nothing, so no slope is given.", "Its elastic constants didn't settle whether the structure is mechanically stable, and these results are for it with its symmetry kept."]}, "run_times": {"this_property": ["r²SCAN+rVV10 relaxation in a fixed cell, 7 runs (48 atoms, 96 k-points): from 35 s (1 step) to 2.1 min (8 steps) on 16 vCPUs (Intel Xeon), summing to 11 min."]}}